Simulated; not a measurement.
{"formula": "V4MoAl", "space_group": "P4/mmm", "property": "relaxed structure and formation energy", "method": {"name": "r²SCAN", "program": "dft", "known_error": "On magnetic metals in our tests, it missed measured formation enthalpies by 0.08 eV per atom and volumes by 2% on average. Its competing phases and elements may have used any of our builds. Put on one zero, their energies agreed within 0.13 meV per atom in nine of ten, but about one magnetic run in fifty ended in another state."}, "notes": ["A learned potential took the relaxation's first steps, and DFT finished it. No distortion of lower symmetry was looked for, except any that an order of spins or orbitals brings, so the crystal may be unstable against one.", "The hull is built from a list of measured and predicted phases of these elements, in the same method. Most of those were relaxed by a learned potential and then loosely by DFT, which in a few left the potential's cell as it was.", "In our tests the cohesive energies of 22 transition metals missed by 0.4 eV per atom on average, and a compound carries its elements' errors in proportion.", "The states at the Fermi level are averaged over about 0.1 eV.", "A label such as V1 counts that element's sites, in the structure's order.", "The formation energy is relative to bcc V, bcc Mo and fcc Al.", "Our list of phases has no other structure of this formula, so none was compared.", "r²SCAN can give a metal moments that are too large, or that the real one lacks, and can choose the wrong order.", "r²SCAN's large moments on V made several metals' volumes over 5% too large in our tests."], "structure": {"cell": {"a": 3.07, "c": 9.075}, "sites": [["V", "2g", 0, 0, 0.323], ["V", "2h", 0.5, 0.5, 0.1676], ["Mo", "1a", 0, 0, 0], ["Al", "1d", 0.5, 0.5, 0.5]], "relaxed_in": "r²SCAN", "before_relaxation": {"source": "a calculated one from the Open Quantum Materials Database", "space_group": "P4/mmm", "cell": {"a": 3.075, "c": 8.862}, "sites": [["V", "2g", 0, 0, 0.3226], ["V", "2h", 0.5, 0.5, 0.1746], ["Mo", "1a", 0, 0, 0], ["Al", "1d", 0.5, 0.5, 0.5]]}}, "values": {"formation_energy_eV_per_atom": -0.174, "energy_above_hull_meV_per_atom": 54, "cohesive_energy_eV_per_atom": 4.83, "band_gap_eV": 0.0, "states_at_fermi_level_per_eV_per_atom": 0.5, "unenhanced_sommerfeld_coefficient_mJ_per_K2_per_mol_of_atoms": 1.18, "density_g_per_cm3": 6.34, "volume_Å3_per_atom": 14.25, "magnetic_order": "antiferromagnetic", "kind_of_order_is_decided_in_this_method": true, "net_moment_μB_per_formula_unit": 0.0, "dimensions_of_bonding": 3, "is_polar": false, "nearest_neighbours_Å": {"V–V": 2.59, "V–Mo": 2.65, "V–Al": 2.7}, "neighbours": {"V1": "9 V (4 at 2.59, 4 at 3.07 and 1 at 3.21 Å), 4 Al at 2.70 Å and 1 Mo at 2.93 Å", "V2": "9 V (4 at 2.59, 1 at 3.04 and 4 at 3.07 Å), 4 Mo at 2.65 Å and 1 Al at 3.02 Å", "Mo": "10 V (8 at 2.65 and 2 at 2.93 Å) and 4 Mo at 3.07 Å", "Al": "10 V (8 at 2.70 and 2 at 3.02 Å) and 4 Al at 3.07 Å"}, "lowest_mixture_of_other_formulas": [{"formula": "V3Al", "space_group": "Fm-3m", "share_of_atoms": 0.667, "formation_energy_eV_per_atom": -0.278, "structure_is_from": "our own calculations"}, {"formula": "VMo", "space_group": "Pm-3m", "share_of_atoms": 0.333, "formation_energy_eV_per_atom": -0.13, "structure_is_from": "OQMD"}], "energy_above_that_mixture_meV_per_atom": 54}, "notes_on_the_results": {"notes": ["The relaxed crystal is itself among the listed phases, one from OQMD."]}, "run_times": {"relaxation_and_ground_state": ["The learned potential PET-OMat, first guess at the structure, which DFT may not use (6 atoms): 11 s on 4 vCPUs (AMD EPYC).", "r²SCAN single point, 37 runs: from 7 s (6 atoms, 384 k-points, light settings) to 45 s (12 atoms, 192 k-points, spin-polarised, light settings) on 4 vCPUs (AMD EPYC), summing to 13 min.", "r²SCAN single point, 5 runs (12 atoms, spin-polarised): from 10 s (200 k-points, light settings) to 15 s (512 k-points) on 16 vCPUs (AMD EPYC), summing to 62 s.", "r²SCAN relaxation, 2 runs (6 atoms, 432 k-points): 14 s (5 steps) and 18 s (7 steps) on 4 vCPUs (AMD EPYC).", "r²SCAN relaxation, 2 runs (12 atoms, spin-polarised): 16 s (216 k-points, 6 steps) and 21 s (512 k-points, 4 steps) on 16 vCPUs (AMD EPYC).", "r²SCAN single point with band energies (12 atoms, 512 k-points, bands at 144 k-points, spin-polarised): 26 s on 16 vCPUs (AMD EPYC).", "Together these used 89 vCPU-minutes."]}}